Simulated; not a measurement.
{"formula": "SnV4O12", "space_group": "C2", "property": "surface energy and band edges", "of": {"face": "(1 1 0)", "terminations": ["O (out of VO), with VO (out of VO2) at 1.43 Å and O at 1.58 Å beneath it as cut", "O (out of VO2), with V (out of VO) at 1.57 Å and 2 O at 1.83 Å beneath it as cut"]}, "method": {"name": "r²SCAN on a slab", "program": "dft"}, "notes": ["The cut isn't flat, but goes round some atoms.", "The cut breaks 2.6 Sn–O (2.07 Å) bonds per nm², for the two new faces together.", "The slab's two sides differ, so its energy and stress are their means, and any pair of numbers is in the order of the terminations.", "The slab is bare and stoichiometric. A learned potential (PET-OMat) chose its cut.", "The values leave out spin–orbit coupling.", "The remaining notes are on the crystal's structure and ground state.", "In our tests on thirteen oxides of pentavalent V, the gap in r²SCAN was from 13% narrower than the measured one to 30% wider, and more often wider."], "caution": "Some of these results are doubtful; see the notes after them.", "values": {"mean_surface_energy_J_per_m2": null, "ionisation_energy_eV": null, "electron_affinity_eV": null}, "structure": {"cell": {"a": 10.219, "b": 8.897, "c": 5.867, "beta": 110}, "sites": [["Sn", "2a", 0, -0.0071, 0], ["V", "4c", 0.1966, 0.3287, 0.9781], ["V", "4c", 0.209, 0.5084, 0.4951], ["O", "4c", 0.1163, -0.0001, 0.3557], ["O", "4c", 0.1297, 0.8295, 0.9466], ["O", "4c", 0.1349, 0.4262, 0.7041], ["O", "4c", 0.1332, 0.1519, 0.9425], ["O", "4c", 0.1496, 0.4215, 0.198], ["O", "4c", 0.1667, 0.6805, 0.4633]], "relaxed_in": "r²SCAN", "starting_structure": "a calculated one from the Materials Project", "slab": {"atoms": 51, "thickness_A": 19.6, "surface_cell": {"a": 5.87, "b": 6.77, "gamma": 75.0}}}, "ground_state": {"method": "r²SCAN", "program": "dft", "energy_above_hull_meV_per_atom": 38, "magnetic_order": "none"}, "notes_on_the_results": {"notes": ["As cut, the slab has an electric field inside, from a polar cut or from charge that passes between its sides, and it wasn't relaxed. Another termination of this face needn't have one. Such a field tilts a slab's levels, and makes its energy depend on its thickness. So its figures are unreliable, and none is given as a value."], "on_the_method": {"known_error": "None applies, since it gives no value."}}, "run_times": {"this_property": ["The learned potential PET-OMat, first guess at the structure, which DFT may not use (17 atoms): 12 s on 4 vCPUs (AMD EPYC).", "The learned potential PET-OMat, screening and relaxations of candidate slabs, 5 runs (at most 128 atoms): from 2.2 min (1 face) to 7.5 min (13 faces) on 16 vCPUs, summing to 20 min.", "r²SCAN relaxation in a fixed cell, 4 runs (cell with vacuum): from 23 s (34 atoms, 9 k-points, 7 steps) to 55 s (85 atoms, 6 k-points, 6 steps) on 16 vCPUs (AMD EPYC), summing to 2.5 min.", "r²SCAN single point, 13 runs: from 16 s (51 atoms, 6 k-points, cell with vacuum) to 5.9 min (102 atoms, 40 k-points, cell with vacuum) on 16 vCPUs (AMD EPYC), summing to 20 min.", "r²SCAN single point, 7 runs: from 13 s (17 atoms, 45 k-points) to 31 s (34 atoms, 9 k-points, cell with vacuum) on 4 vCPUs (AMD EPYC), summing to 2.4 min.", "r²SCAN single point with band energies, 2 runs (cell with vacuum): 37 s (51 atoms, 9 k-points, bands at 13 k-points) and 1.8 min (85 atoms, 12 k-points, bands at 22 k-points) on 16 vCPUs (AMD EPYC).", "r²SCAN single point with band energies, 2 runs (17 atoms, bands at 1 k-point): 11 s (30 k-points) and 13 s (36 k-points) on 4 vCPUs (AMD EPYC).", "HSE06 single point with band energies (17 atoms, 30 k-points, bands at 6 k-points): 29 s on 16 vCPUs (AMD EPYC).", "HSE06 single point, 2 runs (cell with vacuum): 19 s (34 atoms, 4 k-points) and 73 s (51 atoms, 6 k-points) on 16 vCPUs (AMD EPYC).", "Together these used 13 vCPU-hours.", "These runs were for 5 cuts of its faces together."]}}